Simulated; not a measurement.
{"formula": "SrMn2As2", "space_group": "P-3m1", "property": "relaxed structure and ground state", "method": {"name": "revPBE", "program": "dft", "in_general": "The crystal is relaxed with density functional theory in a plane-wave PAW code, using revPBE, a GGA functional, with spin. DFT starts from a learned potential's guess (PET-MAD or PET-OMat) where that lies near the starting structure, and from the starting structure too where the guess goes far. A few collinear magnetic orders are tried wherever a moment survives, and the relaxation keeps the starting symmetry unless such an order lowers it. All this is at 0 K, for perfectly ordered crystals, without zero-point energy, spin–orbit coupling, a Hubbard U or long-range dispersion forces."}, "values": {"volume_Å3_per_atom": 23.35, "density_g_per_cm3": 4.94, "formation_energy_eV_per_atom": -0.592, "band_gap_eV": 0.0, "magnetic_order": "antiferromagnetic", "net_spin_moment_μB_per_formula_unit": 0.0, "largest_atomic_spin_moment_μB": 3.71}, "structure": {"cell": {"a": 4.288, "c": 7.334}, "sites": [["Sr", "1a", 0, 0, 0], ["Mn", "2d", "1/3", "2/3", 0.3879], ["As", "2d", "1/3", "2/3", 0.725]], "relaxed_in": "revPBE", "starting_structure": "a calculated one from the Materials Project", "before_relaxation": {"space_group": "P-3m1", "cell": {"a": 4.076, "c": 7.351}, "sites": [["Sr", "1a", 0, 0, 0], ["Mn", "2d", "1/3", "2/3", 0.3877], ["As", "2d", "1/3", "2/3", 0.718]]}}, "notes_on_the_results": {"notes": ["Relaxed SrMn₂As₂: space group P-3m1, 5 atoms in the primitive cell, 23.35 Å³ per atom, 4.94 g/cm³", "Neighbours: Sr has 6 As at 3.19 Å [SrAs₆ octahedron, angles 84 to 96°]. Mn has 4 As (1 at 2.47 and 3 at 2.61 Å) and 3 Mn at 2.97 Å [MnAs₄ tetrahedron]. As has 4 Mn (1 at 2.47 and 3 at 2.61 Å) and 3 Sr at 3.19 Å. The shortest Sr–Mn distance is 3.77 Å.", "Formation energy: −0.592 eV per atom, from fcc Sr (space group Fm-3m, ferromagnetic in revPBE, unlike the real metal), α-Mn (space group I-43m, taken as ferrimagnetic, unlike the real metal) and grey As (space group R-3m).", "Magnetism: antiferromagnetic, with no net moment. Spins are opposed in all of the Mn–Mn pairs at 2.97 Å and in none at 4.29 Å. The spins form alternating (001) layers, 1.6 to 5.7 Å apart. The moments within atomic spheres, whose radii are about 0.4 of each atom's shortest bond and so grow with it, are Mn ±3.71 μB.", "This is the lowest state found from 17 collinear starts. On one structure close to the final one, rougher runs with fewer k-points give the states these energies in meV per Mn, by the share of Mn–Mn pairs that are opposed: this order (all at 2.97 Å and all at 6.21 Å), −445; all at 2.97 Å and none at 6.21 Å, −434; 2/3 at 2.97 Å and 1/3 at 6.21 Å, −386; 1/3 at 2.97 Å and 1/3 at 6.21 Å, −250; parallel, 0. With each relaxed and with the full k-points, this state lies 406 meV per Mn below parallel spins. The list leaves out further states, from −27 up.", "Band gap (revPBE): none, or under 0.05 eV, as the valence and conduction bands touch or nearly do. They are at most 0.03 eV apart, and the search goes no further. The density of states at the Fermi level, averaged over about 0.1 eV, is 0.07 per eV per atom."]}, "run_times": {"this_calculation": ["The learned potential PET-OMat, first guess at the structure, which DFT may not use (5 atoms): 8 s on 4 vCPUs (Intel Xeon).", "revPBE single point, 19 runs (spin-polarised): from 4 s (5 atoms, 81 k-points) to 15 s (5 atoms, 1,176 k-points) on 4 vCPUs (AMD EPYC), summing to 2.3 min.", "revPBE single point, 8 runs (spin-polarised): from 5 s (10 atoms, 288 k-points, light settings) to 34 s (20 atoms, 144 k-points, light settings) on 16 vCPUs, summing to 95 s.", "revPBE relaxation, 3 runs (5 atoms, spin-polarised): from 12 s (405 k-points, 7 steps) to 16 s (375 k-points, 8 steps) on 4 vCPUs (AMD EPYC), summing to 41 s.", "revPBE relaxation, 2 runs (10 atoms, spin-polarised): 7 s (225 k-points, 5 steps) and 22 s (80 k-points, 6 steps) on 16 vCPUs.", "revPBE single point with band energies, 2 runs (5 atoms, 1,176 k-points, spin-polarised): 15 s (bands at 238 k-points) and 19 s (bands at 778 k-points) on 16 vCPUs (AMD EPYC).", "revPBE single point with band energies (5 atoms, 1,176 k-points, bands at 11 k-points, spin-polarised): 16 s on 4 vCPUs (AMD EPYC).", "Together these used 56 vCPU-minutes."]}}